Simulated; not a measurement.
{"formula": "Mg2CrTi3S8", "space_group": "R-3m", "property": "plasma frequency and Fermi velocity", "method": {"name": "r²SCAN", "program": "The DFT code and BoltzTraP2 26.3.1", "known_error": "In our tests on 28 metals, its plasma frequencies missed the measured ones by 13% in the median and were mostly too high, most of all in the magnets Fe and FeSn, at 1.7 and 2.6 times the measured."}, "notes": ["BoltzTraP2 interpolated the bands from 231 irreducible k-points. The sums over the Fermi surface are at 300 K, without spin–orbit coupling. The plasma frequency is Drude's, unscreened. All electrons are taken to have one mean free path λ, which isn't calculated. Correlations that make electrons heavier are left out.", "These are the figures of the magnetic order that is given, and can change much with that order.", "The remaining notes are on the crystal's structure and ground state.", "Without a U, r²SCAN can turn an insulating sulfide or selenide with moments into a metal, as r²SCAN did GaV₄S₈ in our tests, though most such metals had no gap in HSE06 either.", "r²SCAN can give a metal moments that are too large, or that the real one lacks, and can choose the wrong order."], "caution": "The crystal's structure or ground state is in some doubt; see the notes after the results.", "structure": {"cell": {"a": 7.257, "c": 18.107}, "sites": [["Mg", "6c", 0, 0, 0.3747], ["Cr", "3a", 0, 0, 0], ["Ti", "9d", 0.5, 0, 0.5], ["S", "6c", 0, 0, 0.2412], ["S", "18h", 0.1518, 0.8482, 0.0853]], "relaxed_in": "r²SCAN", "starting_structure": "a calculated one from the Materials Project"}, "values": {"plasma_frequency_eV": 1.36, "rms_fermi_velocity_1e5_m_per_s": 1.68, "resistivity_times_mean_free_path_1e-16_ohm_m2": 49.3, "lowest_plasma_frequency_eV": 1.13, "highest_plasma_frequency_eV": 1.47, "resistivity_times_mean_free_path_along_best_axis_1e-16_ohm_m2": 45.9, "resistivity_times_mean_free_path_along_worst_axis_1e-16_ohm_m2": 57.8, "spin_polarisation_of_current_percent": 100}, "ground_state": {"method": "r²SCAN", "program": "dft", "energy_above_hull_meV_per_atom": 61, "magnetic_order": "ferromagnetic", "kind_of_order_is_decided_in_this_method": false}, "notes_on_the_results": {"notes": ["The plasma frequency is 1.47 eV in the ab plane and 1.13 along c, with a root mean square of 1.36.", "The resistivity times λ is 45.9 × 10⁻¹⁶ Ω m² in the ab plane and 57.8 along c, with a harmonic mean of 49.3.", "The mean plasma frequency is 1.36 eV for the majority spin and 0.00 eV for the minority spin, which add in squares. In these sums the two spins have 0.50 and 0.00 states per eV and atom. With one relaxation time, the current's spin polarisation is 100%, in favour of the majority spin.", "The remaining notes are on the crystal's structure and ground state.", "The magnetic order is undecided, since the lowest states are too close to rank with confidence."]}, "run_times": {"this_property": ["r²SCAN single point with band energies, 5 runs (14 atoms, 400 k-points, spin-polarised): from 17 s (bands at 40 k-points) to 46 s (bands at 320 k-points) on 16 vCPUs (AMD EPYC), summing to 2.8 min.", "BoltzTraP2, band interpolation and Boltzmann transport, 3 runs (14 atoms, 7 bands): from 3 s (40 irreducible k-points) to 4 s (231 irreducible k-points) on 4 vCPUs (AMD EPYC), summing to 11 s.", "Together these used 46 vCPU-minutes."]}}